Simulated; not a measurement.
{"formula": "C24H32N8O6S2", "space_group": "P-1", "property": "electric field gradients and quadrupole couplings", "method": {"name": "r²SCAN+rVV10", "program": "dft", "known_error": "In our tests on 74 crystals, 83 quadrupole couplings of various elements lay typically 10% from the measured ones, and within 25% four times in five, though small ones can be far off."}, "notes": ["The gradients are for atoms at rest. Vzz is the tensor's principal value of largest size. A coupling is the size of eQVzz/h, for the isotope's tabulated quadrupole moment Q (Stone, IAEA, INDC(NDS)-0833, 2021). A site's number counts its element's sites in the structure's order.", "Our tests had no ²H, and no ¹⁴N in a molecule. Where water or a CH₃, NH₃ or NH₄ group turns, a measured coupling is an average, and can be far smaller.", "The remaining notes are on the crystal's structure and ground state.", "In a crystal of molecules, the gap in r²SCAN+rVV10 was typically 35 to 45% narrower than by G₀W₀ in our tests."], "caution": "Some of these results are doubtful; see the notes after them.", "values": {"sites": {"C1": {"Vzz_1e21_V_per_m2": 3.21, "asymmetry": 0.15}, "C2": {"Vzz_1e21_V_per_m2": 1.59, "asymmetry": 0.47}, "C3": {"Vzz_1e21_V_per_m2": 3.41, "asymmetry": 0.2}, "C4": {"Vzz_1e21_V_per_m2": -1.6, "asymmetry": 0.75}, "C5": {"Vzz_1e21_V_per_m2": 1.88, "asymmetry": 0.34}, "C6": {"Vzz_1e21_V_per_m2": 3.08, "asymmetry": 0.84}, "C7": {"Vzz_1e21_V_per_m2": 1.0, "asymmetry": 0.22}, "C8": {"Vzz_1e21_V_per_m2": -3.55, "asymmetry": 0.12}, "C9": {"Vzz_1e21_V_per_m2": 3.34, "asymmetry": 0.42}, "C10": {"Vzz_1e21_V_per_m2": -0.73, "asymmetry": 0.78}, "C11": {"Vzz_1e21_V_per_m2": 3.26, "asymmetry": 0.34}, "C12": {"Vzz_1e21_V_per_m2": 1.99, "asymmetry": 0.79}, "H1": {"Vzz_1e21_V_per_m2": 2.85, "asymmetry": 0.04, "isotope": "2H", "quadrupole_coupling_size_MHz": 0.197, "highest_NQR_line_MHz": 0.15}, "H2": {"Vzz_1e21_V_per_m2": 2.92, "asymmetry": 0.09, "isotope": "2H", "quadrupole_coupling_size_MHz": 0.202, "highest_NQR_line_MHz": 0.156}, "H3": {"Vzz_1e21_V_per_m2": 2.78, "asymmetry": 0.03, "isotope": "2H", "quadrupole_coupling_size_MHz": 0.192, "highest_NQR_line_MHz": 0.145}, "H4": {"Vzz_1e21_V_per_m2": 2.84, "asymmetry": 0.04, "isotope": "2H", "quadrupole_coupling_size_MHz": 0.197, "highest_NQR_line_MHz": 0.149}, "H5": {"Vzz_1e21_V_per_m2": 2.75, "asymmetry": 0.03, "isotope": "2H", "quadrupole_coupling_size_MHz": 0.19, "highest_NQR_line_MHz": 0.144}, "H6": {"Vzz_1e21_V_per_m2": 2.68, "asymmetry": 0.06, "isotope": "2H", "quadrupole_coupling_size_MHz": 0.185, "highest_NQR_line_MHz": 0.141}, "H7": {"Vzz_1e21_V_per_m2": 2.83, "asymmetry": 0.05, "isotope": "2H", "quadrupole_coupling_size_MHz": 0.195, "highest_NQR_line_MHz": 0.149}, "H8": {"Vzz_1e21_V_per_m2": 2.85, "asymmetry": 0.07, "isotope": "2H", "quadrupole_coupling_size_MHz": 0.197, "highest_NQR_line_MHz": 0.152}, "H9": {"Vzz_1e21_V_per_m2": 2.7, "asymmetry": 0.06, "isotope": "2H", "quadrupole_coupling_size_MHz": 0.187, "highest_NQR_line_MHz": 0.143}, "H10": {"Vzz_1e21_V_per_m2": 3.62, "asymmetry": 0.16, "isotope": "2H", "quadrupole_coupling_size_MHz": 0.25, "highest_NQR_line_MHz": 0.197}, "H11": {"Vzz_1e21_V_per_m2": 3.01, "asymmetry": 0.1, "isotope": "2H", "quadrupole_coupling_size_MHz": 0.208, "highest_NQR_line_MHz": 0.161}, "H12": {"Vzz_1e21_V_per_m2": 2.62, "asymmetry": 0.07, "isotope": "2H", "quadrupole_coupling_size_MHz": 0.181, "highest_NQR_line_MHz": 0.139}, "H13": {"Vzz_1e21_V_per_m2": 2.58, "asymmetry": 0.05, "isotope": "2H", "quadrupole_coupling_size_MHz": 0.178, "highest_NQR_line_MHz": 0.136}, "H14": {"Vzz_1e21_V_per_m2": 3.31, "asymmetry": 0.19, "isotope": "2H", "quadrupole_coupling_size_MHz": 0.229, "highest_NQR_line_MHz": 0.182}, "H15": {"Vzz_1e21_V_per_m2": 1.37, "asymmetry": 0.09, "isotope": "2H", "quadrupole_coupling_size_MHz": 0.095, "highest_NQR_line_MHz": 0.073}, "H16": {"Vzz_1e21_V_per_m2": 2.53, "asymmetry": 0.06, "isotope": "2H", "quadrupole_coupling_size_MHz": 0.175, "highest_NQR_line_MHz": 0.133}, "O1": {"Vzz_1e21_V_per_m2": 12.5, "asymmetry": 0.15, "isotope": "17O", "quadrupole_coupling_size_MHz": 7.74, "highest_NQR_line_MHz": 2.31}, "O2": {"Vzz_1e21_V_per_m2": 17.4, "asymmetry": 0.43, "isotope": "17O", "quadrupole_coupling_size_MHz": 10.8, "highest_NQR_line_MHz": 3.13}, "O3": {"Vzz_1e21_V_per_m2": 12.1, "asymmetry": 0.18, "isotope": "17O", "quadrupole_coupling_size_MHz": 7.49, "highest_NQR_line_MHz": 2.23}, "N1": {"Vzz_1e21_V_per_m2": -7.91, "asymmetry": 0.31, "Vzz_axis": "at 80° to the line to its nearest atom, an H", "isotope": "14N", "quadrupole_coupling_size_MHz": 3.91, "highest_NQR_line_MHz": 3.23}, "N2": {"Vzz_1e21_V_per_m2": 7.8, "asymmetry": 0.54, "Vzz_axis": "at 35° to its shortest bond (to C)", "isotope": "14N", "quadrupole_coupling_size_MHz": 3.85, "highest_NQR_line_MHz": 3.41}, "N3": {"Vzz_1e21_V_per_m2": -3.86, "asymmetry": 0.79, "Vzz_axis": "at 51° to the line to its nearest atom, an H", "isotope": "14N", "quadrupole_coupling_size_MHz": 1.91, "highest_NQR_line_MHz": 1.81}, "N4": {"Vzz_1e21_V_per_m2": 13.0, "asymmetry": 0.23, "Vzz_axis": "towards a neighbouring O", "isotope": "14N", "quadrupole_coupling_size_MHz": 6.42, "highest_NQR_line_MHz": 5.19}, "S": {"Vzz_1e21_V_per_m2": 2.37, "asymmetry": 0.81, "isotope": "33S", "quadrupole_coupling_size_MHz": 3.97, "highest_NQR_line_MHz": 2.2}}}, "structure": {"cell": {"a": 7.979, "b": 7.923, "c": 11.78, "alpha": 109.43, "beta": 93.87, "gamma": 102.34}, "sites": [["C", "2i", -0.0059, 0.0088, 0.1832], ["C", "2i", 0.0128, 0.1485, 0.6377], ["C", "2i", 0.1341, 0.8748, 0.3078], ["C", "2i", 0.1381, 0.9533, 0.2177], ["C", "2i", 0.1528, 0.014, 0.7622], ["C", "2i", 0.1597, 0.0934, 0.6711], ["C", "2i", 0.1623, 0.4257, 0.3994], ["C", "2i", 0.293, 0.5605, 0.5019], ["C", "2i", 0.3313, 0.418, 0.0227], ["C", "2i", 0.3482, 0.566, 0.6148], ["C", "2i", 0.351, 0.5005, 0.9238], ["C", "2i", 0.4765, 0.7371, 0.668], ["H", "2i", -0.0045, 0.0685, 0.1127], ["H", "2i", 0.0146, 0.208, 0.567], ["H", "2i", 0.0517, 0.481, 0.3845], ["H", "2i", 0.1143, 0.2986, 0.4166], ["H", "2i", 0.2191, 0.3904, 0.3154], ["H", "2i", 0.2182, 0.3005, -0.0044], ["H", "2i", 0.2465, 0.8338, 0.3356], ["H", "2i", 0.2647, 0.9724, 0.7904], ["H", "2i", 0.2432, 0.5609, 0.9125], ["H", "2i", 0.3005, 0.1425, 0.5407], ["H", "2i", 0.3073, 0.4628, 0.6548], ["H", "2i", 0.3204, 0.5215, 0.1085], ["H", "2i", 0.3573, 0.3958, 0.8372], ["H", "2i", 0.399, 0.0584, 0.634], ["H", "2i", 0.4713, 0.2929, 0.1147], ["H", "2i", 0.4961, 0.2455, 0.9653], ["O", "2i", 0.2747, 0.9712, 0.0264], ["O", "2i", 0.3789, 0.7135, 0.4846], ["O", "2i", 0.4219, 0.8608, 0.1686], ["N", "2i", 0.3074, 0.1248, 0.6218], ["N", "2i", 0.4358, 0.2004, 0.2163], ["N", "2i", 0.4861, 0.3505, 0.0435], ["N", "2i", 0.4984, 0.827, 0.5908], ["S", "2i", 0.326, 0.9914, 0.1519]], "relaxed_in": "r²SCAN+rVV10", "starting_structure": "a measured one from the Crystallography Open Database"}, "ground_state": {"method": "r²SCAN+rVV10", "program": "dft", "energy_above_hull_meV_per_atom": 246, "magnetic_order": "none"}, "notes_on_the_results": {"notes": ["By Löwdin's projections, N1's p orbital along the axis of Vzz holds 1.69 electrons, and the two across it 1.28 each on average; N2's p orbital along the axis of Vzz holds 1.14 electrons, and the two across it 1.55 each on average; N4's p orbital along the axis of Vzz holds 0.84 electrons, and the two across it 1.44 each on average. These counts move charge from anions to cations, so they compare only between sites with like neighbours, and to about 0.03 electron. In our tests such counts followed large changes of a gradient, but not always those of about 10%.", "Where the asymmetry is near 1, Vzz's sign and axis say little."]}, "run_times": {"this_property": ["r²SCAN+rVV10 single point with electric field gradients (72 atoms, 75 k-points): 62 s on 16 vCPUs (Intel Xeon).", "r²SCAN+rVV10 single point (72 atoms, 75 k-points): 35 s on 16 vCPUs (AMD EPYC).", "Together these used 26 vCPU-minutes."]}}